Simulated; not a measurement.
{"formula": "LiCuPa2Se6", "space_group": "P1", "property": "Bader charges", "method": {"name": "r²SCAN+rVV10, with Bader's analysis of the density", "program": "our DFT code", "known_error": "In our tests on over 100 crystals, our DFT code's and VASP's mean charges of an element differed by 0.01 e in the median, and by about 0.3 e at most, in perchlorates, where our DFT code's match a calculation with all the electrons."}, "notes": ["Sites are numbered by element in the order of the structure's list, and are given only where an element's atoms differ by 0.05 e or more.", "A Bader charge is not an oxidation state: in a salt it's usually smaller, and in an alloy it also counts how the atoms share the space.", "Our own script averages the atoms' charges, and gives any maximum of the density on a bond between two like atoms of a non-metal or metalloid to those atoms.", "The values leave out spin–orbit coupling.", "The remaining notes are on the crystal's structure and ground state.", "Few compounds of Pa have been made, so a missing competing phase is likelier than usual.", "r²SCAN+rVV10 puts Cu's and Ag's filled d levels too high, so such a compound's gap is typically 0.6 to 1.1 eV too narrow, and can close.", "With spin–orbit coupling a gap in r²SCAN+rVV10 is usually too narrow, so it needn't be nearer the real one than the gap without."], "caution": "The crystal's structure or ground state is in some doubt; see the notes after the results.", "values": {"mean_charges_e": {"Li": 0.9, "Cu": 0.4, "Pa": 2.17, "Se": -0.94}, "charges_of_unlike_sites_e": {"Se1": -0.94, "Se2": -0.98, "Se3": -0.96, "Se4": -0.94, "Se5": -0.91, "Se6": -0.9}, "mean_basin_volumes_Å3": {"Li": 3.9, "Cu": 15.4, "Pa": 20.0, "Se": 33.5}}, "structure": {"cell": {"a": 6.806, "b": 6.831, "c": 7.576, "alpha": 62.6, "beta": 62.88, "gamma": 60.72}, "sites": [["Li", "1a", 0, 0, 0], ["Cu", "1a", 0.663, 0.581, 0.4097], ["Pa", "1a", 0.1637, 0.2026, 0.461], ["Pa", "1a", 0.6561, 0.7168, 0.9499], ["Se", "1a", 0.074, 0.7957, 0.7155], ["Se", "1a", 0.255, 0.616, 0.2177], ["Se", "1a", 0.3905, 0.1241, 0.7203], ["Se", "1a", 0.5716, -0.0273, 0.1936], ["Se", "1a", 0.7535, 0.4398, 0.7195], ["Se", "1a", 0.8976, 0.3095, 0.2143]], "relaxed_in": "r²SCAN+rVV10", "starting_structure": "a calculated one from the Alexandria database"}, "ground_state": {"method": "r²SCAN+rVV10", "program": "our DFT code", "energy_above_hull_meV_per_atom": 91, "magnetic_order": "none"}, "notes_on_the_results": {"notes": ["The remaining notes are on the crystal's structure and ground state.", "The crystal's relaxation moved far from the starting structure."]}, "run_times": {"this_property": ["Our DFT code, r²SCAN+rVV10 single point with Bader charges (10 atoms, 168 k-points): 98 s on 16 vCPUs (Intel Xeon)."]}}